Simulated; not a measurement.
{"formula": "CaRh2Al10", "space_group": "Cmcm", "property": "orbital make-up of the electronic states", "method": {"name": "r²SCAN, with Löwdin's projections of the states", "program": "our DFT code", "known_error": "In our tests on 61 crystals, our DFT code and VASP agreed within 0.05 eV on a centre and 1 point on a share nine times in ten, but another choice of orbitals often changes a share by 10 to 60% of itself, and typically moves a centre by 0.1 eV, or by 0.3 for an early metal's d and 0.7 for a metal's p."}, "notes": ["Our DFT code projects the states on free atoms' orbitals, made orthogonal by Löwdin's method, and our own script averages over energy, so counts and shares are approximate.", "A shell's centre is the mean energy of the middle 80% of its filled states, over all its element's atoms, and its marks are the means around their 10% and 90% points. Its count includes its share of the bonds, so a formally empty shell has one too.", "Energies are from the Fermi level, and states are counted down to −12 eV, or −17 for Al 3p. A shell may have gaps between its marks, so its centre is a mean and needn't be a level. Weight in a distant band can pull a mark far out, and the centre too.", "Densities of states are of both spins, and are converged to about 5%, except beside narrow peaks and in dips. Those at the Fermi level are averaged over about 0.1 eV, so beside a steep edge they take in its tail.", "The rest of the states lies in shells that aren't named, such as most elements' outer s, or in no orbital, as between the atoms. Most metals' empty p shells aren't projected on, so their neighbours' counts and shares take in part of that weight.", "The empty d shell of Ca is projected on for the shares, and not for the counts.", "The d shell of Ca is wide enough to take in part of the neighbours' states, so its weight at the Fermi level can be too high."], "values": {"filled_shells": {"Rh 4d": {"electrons_per_atom": 8.5, "centre_eV": -3.68, "lower_mark_eV": -5.6, "upper_mark_eV": -1.9}, "Al 3p": {"electrons_per_atom": 2.2, "centre_eV": -4.21, "lower_mark_eV": -8.5, "upper_mark_eV": -1.1}}, "states_at_the_fermi_level_per_eV_per_atom": 0.16, "mean_states_per_eV_per_atom_in_ranges_from_the_fermi_level": {"−1.5 to 0 eV": 0.27, "−0.3 to 0 eV": 0.19, "0 to 0.3 eV": 0.17, "0 to 1.5 eV": 0.35}, "shares_at_the_fermi_level_percent": {"Al 3p": 54, "Rh 4d": 14, "Ca 3d": 8, "the rest": 24}, "states_at_the_fermi_level_per_eV_per_atom_of_its_element": {"Ca 3d": 0.15, "Rh 4d": 0.15, "Al 3p": 0.11}}, "structure": {"cell": {"a": 9.042, "b": 10.267, "c": 9.065}, "sites": [["Ca", "4c", 0, 0.1251, 0.25], ["Rh", "8d", 0.25, 0.25, 0], ["Al", "8e", 0.225, 0, 0], ["Al", "8f", 0, 0.1585, 0.6009], ["Al", "8f", 0, 0.3792, 0.0538], ["Al", "8g", 0.1476, 0.6268, 0.25], ["Al", "8g", 0.2267, 0.3653, 0.25]], "relaxed_in": "r²SCAN", "starting_structure": "a calculated one from the Alexandria database"}, "ground_state": {"method": "r²SCAN", "program": "our DFT code", "energy_above_hull_meV_per_atom": 0, "magnetic_order": "none"}, "notes_on_the_results": {"notes": ["Within 1.5 eV of the Fermi level the density of states, per eV and atom and averaged over about 0.1 eV, is highest (0.49) at +1.30 eV. Within 1.5 eV of the Fermi level it is lowest (0.15) at +0.05 eV."]}, "run_times": {"this_property": ["Our DFT code, r²SCAN single point with density of states, 2 runs (26 atoms, 144 k-points, 800-point k-mesh for the density of states): 55 to 64 s each on 16 vCPUs (AMD EPYC).", "Of these, the runs added for the analysis of the shells (methods run: r²SCAN) used 17 vCPU-minutes.", "Of these, the runs added for the analysis of the Fermi level (methods run: r²SCAN) used 15 vCPU-minutes.", "A calculation may also rest on runs that weren't added for it."]}}